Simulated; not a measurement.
{"formula": "Ca2PdCu4Ga3", "space_group": "P-4m2", "property": "electric field gradients and quadrupole couplings", "method": {"name": "r²SCAN", "program": "dft", "known_error": "In our tests on 74 crystals, 83 quadrupole couplings of various elements lay typically 10% from the measured ones, and within 25% four times in five, though small ones can be far off."}, "notes": ["The gradients are for atoms at rest. Vzz is the tensor's principal value of largest size. A coupling is the size of eQVzz/h, for the isotope's tabulated quadrupole moment Q (Stone, IAEA, INDC(NDS)-0833, 2021). A site's number counts its element's sites in the structure's order."], "caution": "Some of these results are doubtful; see the notes after them.", "values": {"sites": {"Ca": {"Vzz_1e21_V_per_m2": 0.56, "asymmetry": 0.08, "isotope": "43Ca", "quadrupole_coupling_size_MHz": 0.549, "highest_NQR_line_MHz": 0.118}, "Pd": {"Vzz_1e21_V_per_m2": null}, "Cu1": {"Vzz_1e21_V_per_m2": 0.53, "asymmetry": 0.0, "Vzz_axis": "along c", "isotope": "63Cu", "quadrupole_coupling_size_MHz": 2.81, "highest_NQR_line_MHz": 1.4}, "Cu2": {"Vzz_1e21_V_per_m2": 0.49, "asymmetry": 0.0, "Vzz_axis": "along c", "isotope": "63Cu", "quadrupole_coupling_size_MHz": 2.62, "highest_NQR_line_MHz": 1.31}, "Cu3": {"Vzz_1e21_V_per_m2": 2.33, "asymmetry": 0.46, "Vzz_axis": "at right angles to c", "isotope": "63Cu", "quadrupole_coupling_size_MHz": 12.4, "highest_NQR_line_MHz": 6.42}, "Ga1": {"Vzz_1e21_V_per_m2": -2.44, "asymmetry": 0.0, "isotope": "69Ga", "quadrupole_coupling_size_MHz": 10.1, "highest_NQR_line_MHz": 5.04}, "Ga2": {"Vzz_1e21_V_per_m2": -1.26, "asymmetry": 0.09, "isotope": "69Ga", "quadrupole_coupling_size_MHz": 5.2, "highest_NQR_line_MHz": 2.61}}}, "structure": {"cell": {"a": 4.055, "c": 10.531}, "sites": [["Ca", "2g", 0, 0.5, 0.2496], ["Pd", "1a", 0, 0, 0], ["Cu", "1c", 0.5, 0.5, 0.5], ["Cu", "1d", 0, 0, 0.5], ["Cu", "2g", 0, 0.5, 0.8566], ["Ga", "1b", 0.5, 0.5, 0], ["Ga", "2g", 0, 0.5, 0.6273]], "relaxed_in": "r²SCAN", "starting_structure": "a calculated one from the Alexandria database"}, "ground_state": {"method": "r²SCAN", "program": "dft", "energy_above_hull_meV_per_atom": 78, "magnetic_order": "none"}, "notes_on_the_results": {"notes": ["In 10²¹ V/m², Vzz comes out as +0.08 (asymmetry 0.00) at Pd. That isn't given as a value, since it changes much with the k-points.", "At Cu1, a coarser mesh of k-points changes the gradient by 9%.", "By Löwdin's projections, Cu1's d orbitals hold 9.70 electrons, and dxy + dx²−y² − (dxz + dyz)/2 − dz² is 0.00, with z along the axis of Vzz; Cu2's d orbitals hold 9.70 electrons, and dxy + dx²−y² − (dxz + dyz)/2 − dz² is 0.00, with z along the axis of Vzz; Cu3's d orbitals hold 9.73 electrons, and dxy + dx²−y² − (dxz + dyz)/2 − dz² is +0.01, with z along the axis of Vzz. These counts move charge from anions to cations, so they compare only between sites with like neighbours, and to about 0.03 electron. A positive imbalance makes Vzz more positive, but uneven p orbitals, which aren't counted, often outweigh it.", "At Ca, Ga1 and Ga2, a coarser mesh of k-points may change the gradient by up to a quarter, or by 0.04 × 10²¹ V/m² where it is small."]}, "run_times": {"this_property": ["r²SCAN single point with electric field gradients (10 atoms, 2,250 k-points): 32 s on 16 vCPUs (AMD EPYC).", "r²SCAN single point with electric field gradients (10 atoms, 1,024 k-points): 95 s on 4 vCPUs (Intel Xeon).", "r²SCAN single point (10 atoms, 486 k-points): 86 s on 4 vCPUs (Intel Xeon).", "Together these used 21 vCPU-minutes."]}}